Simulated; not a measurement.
{"material": "amorphous SiO₂/largely crystalline HfO₂ with an oxide layer of 50% Nb and 50% P", "family": "dipole layers between amorphous silica and largely crystalline hafnia", "design": {"dopant": "P", "codopant": "Nb", "share": 50}, "added_cations_1e14_per_cm2": {"Nb": 3.63, "P": 3.63}, "method": "Learned potentials made this structure. NEP89 quenched the two films, and PET-MAD relaxed them, and then, with every mass set to 25 u, melted the middle of the stack at 5000 K, held it at 3200 K for 4.5 ps, cooled it to 1400 K in 9 ps and then to 100 K, and relaxed it. r²SCAN at 500 eV (PAW, Γ point, dipole correction) then relaxed it for up to 12 steps, towards 0.12 eV/Å. Atoms tagged 0 stayed where the potentials put them, and those tagged 2 moved as one body. The undoped stacks' and crystalline oxides' values were calculated beforehand in the DFT code, with the same PAW files. A threshold shift is the vacuum step of a blank, which is the same stack with a layer of HfO₂, less this stack's. In trials with P alone, no chain of bonds joined the silica to the hafnia in 3 of 16 cells. The shift of such a cell is that of two separate faces with the oxide between them, and not of a bonded gate stack.", "check_against_measurements": "This method missed its check: for six elements, differences between mean shifts were 0.32 V off, where 0.25 was allowed and predicting no change gives 0.44. That supports a large change's direction, and not its size. The other quantities are unchecked. No measured shift was compared for Nb. No measured shift was compared for P.", "limits": "There is no silicon channel, gate metal or fixed charge, and the layer was put at the interface by hand. The potentials have no explicit long-range electrostatics. PET-MAD's energies favour large dipoles more than r²SCAN's do, so it probably exaggerates differences between layers. The slab's free faces can set its gap. The melt's height is fixed by an assumed volume for each oxide, which the added thickness mostly repeats.", "note": "This is one small glass. Its step scatters from glass to glass by 0.6 to 1.2 V, depending on the layer, so only the mean of many is a prediction. A state's shares are as the DFT code divides it among the atoms, and another division would give other shares.", "zero_of_the_shifts": "The blank only adds HfO₂ to HfO₂, which should shift nothing, yet its vacuum step lies 0.26 ± 0.05 V from that of the stack with no layer, for an unknown cause. So the zero of these shifts is unsure by about that much, and those from the blank were mostly more negative than the measured ones.", "threshold_shift_of_all_cells_V": {"mean": -0.368, "standard_error": 0.099, "cells": 125, "mean_from_the_stack_with_no_layer": -0.098}, "left_out_of_the_mean_because": "the gap was under 0.2 eV", "r2SCAN": {"vacuum_step_hafnia_less_silica_eV": -4.154, "slab_gap_eV": 0.038, "highest_filled_state_shares": {"Si": 0.07, "O": 0.93, "Hf": 0.0, "Nb": 0.0, "P": 0.0}, "lowest_empty_state_shares": {"Si": 0.0, "O": 0.3, "Hf": 0.06, "Nb": 0.64, "P": 0.0}, "threshold_shift_V": 1.85, "largest_force_left_eV_per_angstrom": 0.119, "dopants": {"Nb": {"effective_coordination_number": 4.31, "oxygen_bond_angstrom": 1.899, "share_of_its_oxygens_on_Si": 0.17, "share_of_its_oxygens_on_Hf": 0.61}, "P": {"effective_coordination_number": 3.94, "oxygen_bond_angstrom": 1.535, "share_of_its_oxygens_on_Si": 0.19, "share_of_its_oxygens_on_Hf": 0.56}}, "Si_O_Si_bridges": 44, "oxygens_on_one_Si": 8, "O_O_bonds": 0}, "structure_from_the_learned_potentials": {"cell_angstrom": [10.5, 10.5, 30.0], "elements": "Si O Si Si Si O O Si O O Si O O O O O Si O Si O O O O Si O Si Si O O O O Si O O O Si Si Si O O O Si Si Si Si O Si O O O O O O Si O O Si O O O O O O O O O Si O O Si O O Hf Hf O O O O Hf O Hf O O O O O O O Hf O O O O Hf Hf O O O Hf Hf O O Hf Hf O O O Hf O O O O O O O Hf Hf O Hf O O O O O O O O Hf O Hf O Hf Hf O O Hf O Hf O Hf O Hf Hf O O Nb O O O O O O O O P Nb Nb O O O O O P O Nb O P O O O O P", "tags": "0001010000011000011101010110001101000011101101101010110000110100111010112122212111221112112122221221222122112211222122111122111212112112212211111111111111111111111111111111", "positions_angstrom": [[4.517, 4.554, 6.165], [3.075, 4.313, 6.858], [4.161, 9.939, 6.182], [6.839, 6.858, 10.825], [8.043, 7.101, 6.248], [4.133, 0.654, 10.253], [4.951, 3.144, 5.508], [3.866, 0.668, 8.663], [1.1, 3.578, 8.525], [8.564, 9.489, 8.614], [5.426, 1.963, 6.525], [9.853, 9.711, 11.046], [1.21, 6.002, 13.139], [9.339, 2.092, 8.253], [1.422, 2.11, 6.418], [8.844, 5.83, 5.651], [1.598, 0.598, 6.998], [5.677, 7.254, 11.885], [3.459, 0.314, 11.683], [7.661, 8.219, 10.574], [9.036, 8.365, 6.31], [7.027, 3.674, 12.03], [6.899, 2.22, 7.091], [1.88, 7.37, 12.58], [2.257, 0.732, 8.477], [8.528, 4.292, 11.535], [9.08, 8.732, 9.97], [7.51, 6.721, 7.745], [4.508, 1.939, 7.879], [8.569, 0.456, 6.356], [1.698, 6.485, 8.423], [1.024, 6.688, 9.809], [5.689, 4.797, 7.272], [3.047, 3.273, 14.69], [2.621, 10.382, 5.963], [6.006, 6.187, 8.044], [9.541, 4.578, 6.367], [8.461, 1.982, 6.872], [4.614, 3.956, 12.659], [5.948, 6.171, 9.648], [10.098, 7.516, 9.715], [9.264, 9.726, 7.146], [3.227, 3.099, 13.079], [3.335, 4.06, 16.063], [1.624, 3.633, 6.972], [1.869, 0.018, 11.556], [0.495, 9.908, 12.173], [5.227, 0.574, 5.71], [8.0, 5.795, 11.246], [0.638, 4.596, 6.108], [1.889, 3.62, 12.351], [5.017, 7.252, 7.323], [0.914, 8.591, 13.017], [4.756, 8.137, 12.851], [9.304, 4.631, 8.0], [4.519, 5.859, 5.174], [5.155, 7.275, 5.697], [0.322, 10.137, 7.191], [5.959, 0.493, 15.212], [4.342, 9.607, 12.306], [6.736, 7.377, 5.313], [8.49, 5.491, 16.305], [4.384, 8.617, 5.276], [4.37, 9.854, 7.822], [1.975, 7.431, 10.967], [9.22, 3.487, 10.325], [0.736, 4.781, 12.188], [8.979, 3.137, 5.85], [3.368, 7.409, 13.228], [10.008, 3.449, 8.885], [3.578, 1.591, 12.688], [0.647, 5.284, 10.658], [3.66, 2.866, 23.306], [1.803, 6.596, 20.68], [8.903, 1.456, 22.821], [3.662, 1.494, 24.78], [1.912, 3.984, 23.004], [3.654, 7.34, 21.04], [0.161, 2.87, 23.301], [0.132, 2.581, 21.213], [5.473, 1.237, 20.674], [1.792, 10.351, 18.865], [5.408, 1.456, 22.82], [3.658, 6.754, 24.751], [10.402, 0.395, 13.354], [0.242, 7.925, 21.109], [5.877, 6.448, 16.651], [1.915, 9.241, 22.992], [5.657, 6.606, 20.715], [7.136, 2.4, 21.202], [7.16, 4.315, 24.824], [2.696, 3.326, 17.389], [3.657, 4.312, 24.826], [0.163, 8.124, 23.272], [5.408, 5.462, 24.39], [8.909, 3.981, 23.009], [7.363, 3.079, 16.772], [3.666, 9.55, 24.81], [8.913, 0.2, 24.398], [0.126, 9.141, 19.392], [5.408, 3.982, 23.014], [0.162, 4.315, 24.819], [7.163, 8.121, 23.276], [0.183, 3.839, 19.638], [0.159, 6.754, 24.744], [5.406, 6.709, 22.798], [3.72, 2.874, 21.081], [8.79, 6.552, 20.65], [5.417, 9.239, 22.995], [1.912, 6.714, 22.794], [8.898, 8.055, 19.181], [3.847, 7.294, 17.878], [7.157, 1.496, 24.781], [0.164, 9.552, 24.81], [0.162, 1.495, 24.771], [8.769, 1.266, 20.664], [3.664, 8.122, 23.274], [7.157, 6.755, 24.753], [5.65, 1.794, 16.716], [2.078, 4.885, 19.533], [0.294, 6.132, 16.77], [3.707, 0.981, 16.654], [8.904, 6.711, 22.795], [7.167, 9.551, 24.815], [7.238, 5.395, 20.617], [1.387, 7.551, 18.863], [8.301, 1.668, 12.79], [1.912, 5.462, 24.383], [0.574, 1.297, 16.742], [7.158, 2.868, 23.307], [0.077, 0.025, 20.875], [7.5, 9.36, 18.383], [8.91, 5.462, 24.385], [0.02, 5.35, 20.947], [7.176, 7.868, 21.225], [5.415, 0.2, 24.399], [1.916, 1.458, 22.818], [8.977, 1.774, 17.172], [8.912, 9.239, 22.993], [1.916, 0.2, 24.396], [9.29, 0.006, 18.551], [1.897, 0.968, 20.81], [6.678, 4.739, 15.81], [8.002, 8.849, 16.484], [3.737, 0.241, 20.83], [6.831, 9.407, 15.119], [2.906, 5.594, 16.007], [5.558, 8.962, 16.998], [9.728, 4.331, 12.653], [7.049, 0.042, 20.162], [6.096, 7.634, 18.885], [5.661, 8.268, 14.216], [4.758, 5.061, 19.559], [4.911, 3.851, 16.482], [5.299, 7.545, 17.529], [3.667, 3.663, 19.362], [2.041, 7.037, 17.02], [6.235, 3.048, 14.414], [8.158, 9.84, 13.814], [1.808, 2.34, 19.315], [10.152, 3.726, 17.157], [8.931, 1.191, 15.235], [6.079, 3.964, 13.202], [9.404, 5.389, 18.721], [2.14, 1.265, 17.582], [9.141, 2.521, 19.156], [9.673, 5.193, 17.2], [6.404, 5.334, 13.859], [7.125, 0.752, 17.587], [4.937, 2.172, 18.837], [1.879, 8.464, 16.114], [8.919, 0.754, 13.74]]}, "structure_after_r2SCAN": {"cell_angstrom": [10.5, 10.5, 30.0], "elements": "Si O Si Si Si O O Si O O Si O O O O O Si O Si O O O O Si O Si Si O O O O Si O O O Si Si Si O O O Si Si Si Si O Si O O O O O O Si O O Si O O O O O O O O O Si O O Si O O Hf Hf O O O O Hf O Hf O O O O O O O Hf O O O O Hf Hf O O O Hf Hf O O Hf Hf O O O Hf O O O O O O O Hf Hf O Hf O O O O O O O O Hf O Hf O Hf Hf O O Hf O Hf O Hf O Hf Hf O O Nb O O O O O O O O P Nb Nb O O O O O P O Nb O P O O O O P", "tags": "0001010000011000011101010110001101000011101101101010110000110100111010112122212111221112112122221221222122112211222122111122111212112112212211111111111111111111111111111111", "positions_angstrom": [[4.517, 4.554, 6.165], [3.075, 4.313, 6.858], [4.161, 9.939, 6.182], [6.885, 6.852, 10.803], [8.043, 7.101, 6.248], [4.181, 0.656, 10.245], [4.951, 3.144, 5.508], [3.866, 0.668, 8.663], [1.1, 3.578, 8.525], [8.564, 9.489, 8.614], [5.426, 1.963, 6.525], [9.906, 9.712, 11.034], [1.315, 5.986, 13.143], [9.339, 2.092, 8.253], [1.422, 2.11, 6.418], [8.844, 5.83, 5.651], [1.598, 0.598, 6.998], [5.716, 7.254, 11.859], [3.532, 0.304, 11.672], [7.73, 8.201, 10.584], [9.036, 8.365, 6.31], [7.074, 3.654, 12.039], [6.899, 2.22, 7.091], [1.944, 7.368, 12.566], [2.257, 0.732, 8.477], [8.58, 4.294, 11.545], [9.131, 8.729, 9.946], [7.51, 6.721, 7.745], [4.508, 1.939, 7.879], [8.569, 0.456, 6.356], [1.807, 6.486, 8.425], [1.104, 6.708, 9.774], [5.689, 4.797, 7.272], [3.104, 3.292, 14.635], [2.621, 10.382, 5.963], [6.006, 6.187, 8.044], [9.541, 4.578, 6.367], [8.461, 1.982, 6.872], [4.65, 3.958, 12.61], [5.984, 6.153, 9.652], [10.174, 7.544, 9.685], [9.264, 9.726, 7.146], [3.26, 3.102, 13.018], [3.388, 4.078, 15.998], [1.624, 3.633, 6.972], [1.959, -0.042, 11.55], [0.57, 9.874, 12.137], [5.227, 0.574, 5.71], [8.022, 5.786, 11.279], [0.638, 4.596, 6.108], [1.922, 3.613, 12.307], [5.017, 7.252, 7.323], [0.938, 8.56, 13.013], [4.822, 8.146, 12.827], [9.304, 4.631, 8.0], [4.519, 5.859, 5.174], [5.155, 7.275, 5.697], [0.322, 10.137, 7.191], [6.063, 0.475, 15.087], [4.454, 9.639, 12.324], [6.736, 7.377, 5.313], [8.519, 5.527, 16.265], [4.384, 8.617, 5.276], [4.37, 9.854, 7.822], [2.042, 7.442, 10.966], [9.263, 3.49, 10.342], [0.784, 4.803, 12.168], [8.979, 3.137, 5.85], [3.426, 7.454, 13.24], [10.008, 3.449, 8.885], [3.619, 1.588, 12.675], [0.678, 5.33, 10.662], [3.738, 2.768, 23.197], [1.876, 6.545, 20.561], [8.981, 1.357, 22.712], [3.74, 1.395, 24.672], [1.991, 3.885, 22.895], [3.721, 7.297, 20.957], [0.239, 2.771, 23.192], [0.228, 2.52, 21.104], [5.532, 1.202, 20.552], [1.859, 10.327, 18.766], [5.486, 1.357, 22.711], [3.736, 6.655, 24.642], [10.516, 0.405, 13.315], [0.313, 7.865, 21.004], [5.904, 6.472, 16.589], [1.993, 9.142, 22.883], [5.729, 6.567, 20.6], [7.219, 2.329, 21.103], [7.238, 4.216, 24.716], [2.723, 3.322, 17.299], [3.735, 4.213, 24.717], [0.241, 8.025, 23.163], [5.486, 5.363, 24.281], [8.987, 3.882, 22.9], [7.428, 3.095, 16.677], [3.744, 9.451, 24.701], [8.991, 0.101, 24.289], [0.193, 9.116, 19.295], [5.486, 3.883, 22.905], [0.24, 4.216, 24.71], [7.241, 8.022, 23.168], [0.277, 3.795, 19.549], [0.238, 6.655, 24.635], [5.484, 6.61, 22.689], [3.804, 2.792, 20.976], [8.866, 6.504, 20.522], [5.496, 9.14, 22.886], [1.99, 6.615, 22.685], [8.963, 8.042, 19.084], [3.89, 7.411, 17.774], [7.236, 1.397, 24.673], [0.242, 9.453, 24.701], [0.24, 1.396, 24.662], [8.845, 1.205, 20.527], [3.742, 8.023, 23.165], [7.236, 6.656, 24.644], [5.738, 1.794, 16.544], [2.154, 4.844, 19.454], [0.351, 6.135, 16.682], [3.774, 0.996, 16.514], [8.982, 6.612, 22.686], [7.245, 9.452, 24.707], [7.304, 5.357, 20.483], [1.455, 7.524, 18.771], [8.455, 1.744, 12.733], [1.99, 5.363, 24.274], [0.638, 1.298, 16.658], [7.236, 2.769, 23.198], [0.158, -0.031, 20.792], [7.576, 9.354, 18.254], [8.988, 5.363, 24.276], [0.094, 5.292, 20.861], [7.256, 7.809, 21.12], [5.493, 0.101, 24.29], [1.994, 1.359, 22.71], [9.031, 1.787, 17.066], [8.991, 9.14, 22.884], [1.994, 0.101, 24.287], [9.351, 0.007, 18.493], [2.0, 0.91, 20.686], [6.711, 4.769, 15.769], [8.136, 8.881, 16.375], [3.826, 0.156, 20.732], [6.976, 9.413, 14.985], [2.979, 5.619, 15.947], [5.686, 8.998, 16.93], [9.778, 4.365, 12.666], [7.103, 0.007, 20.039], [6.148, 7.64, 18.806], [5.778, 8.248, 14.178], [4.822, 5.034, 19.44], [4.953, 3.881, 16.471], [5.353, 7.594, 17.448], [3.762, 3.608, 19.22], [2.091, 7.061, 16.917], [6.218, 3.039, 14.402], [8.251, 9.871, 13.651], [1.912, 2.3, 19.213], [10.192, 3.731, 17.039], [8.986, 1.162, 15.161], [6.101, 3.95, 13.172], [9.493, 5.376, 18.642], [2.218, 1.253, 17.462], [9.214, 2.51, 19.07], [9.73, 5.201, 17.112], [6.429, 5.32, 13.832], [7.202, 0.77, 17.475], [5.001, 2.108, 18.718], [1.872, 8.492, 16.027], [9.035, 0.774, 13.648]]}, "run_times": ["melt and quench of 2 cells with the learned potential PET-MAD, 64 runs (172 atoms): 2,159 to 6,848 s each on 4 vCPUs (AMD EPYC, Intel Xeon).", "r²SCAN relaxation, 127 runs (172 atoms): 137 to 785 s each on 16 vCPUs (AMD EPYC, Intel Xeon).", "HSE06 single point, 4 runs (172 atoms): 536 to 922 s each on 16 vCPUs (AMD EPYC, Intel Xeon)."]}